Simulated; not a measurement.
{"formula": "Mn2In2O7", "space_group": "Fd-3m", "property": "phonon spectrum", "method": {"name": "harmonic phonons by finite displacements in r²SCAN+U", "program": "The DFT code for the forces and phonopy 4.13 for the interpolation, with our own scripts for the force constants and sums", "known_error": "In our tests of r²SCAN on magnetic insulators, mostly with a U, the highest optical frequency at Γ, without any longitudinal shift, was typically 1% from the measured one and at worst 35% (17 crystals), and the entropy, which lacks the spins' part, up to 22% too low (4)."}, "notes": ["The force constants are from frozen waves at 3 distinct wavevectors, on a superlattice that is at least 13 Å across.", "The LO–TO splitting is from Born charges and ε∞ found by perturbation theory with PBEsol+U, on the crystal as relaxed in PBEsol+U, with a U of 3.9 eV on Mn, so the longitudinal modes and the highest frequency are less sure than the rest.", "The sums over the modes are given whether or not the crystal survives to each temperature, and leave out anharmonicity, thermal expansion and the spins' part.", "An instability between the calculated wavevectors could be missed, as could a weak one to a uniform strain.", "The Debye temperature is that of a Debye spectrum with the same mean frequency, and can lie far from the usual one, which rests on the sound waves.", "The dispersion's lines are in the reciprocal axes of the conventional cell, and run from Γ up to the wave that doubles the primitive cell. A point with * is interpolated, which is least sure for the lowest branches, and can make a real mode imaginary. At ζ = 0 the longitudinal modes have their shift for that direction.", "The remaining notes are on the crystal's structure and ground state.", "In our tests on oxides, the gap in r²SCAN with a U missed measured ones by 0.5 eV on average, and was about as often too wide as too narrow.", "r²SCAN+U can choose the wrong magnetic order, or give one to a crystal that really has none."], "structure": {"origin_choice": 2, "cell": {"a": 9.734}, "sites": [["Mn", "16c", 0, 0, 0], ["In", "16d", 0.5, 0.5, 0.5], ["O", "8b", 0.375, 0.375, 0.375], ["O", "48f", 0.3309, 0.125, 0.125]], "relaxed_in": "r²SCAN+U (U = 1.7 eV on Mn)", "starting_structure": "a calculated one from the Materials Project"}, "values": {"has_imaginary_modes": false, "highest_frequency_cm-1": 783, "optical_frequencies_at_gamma_cm-1": [68, 68, 68, 108, 108, 133, 133, 133, 160, 160, 160, 230, 230, 230, 252, 252, 252, 273, 273, 279, 279, 279, 286, 298, 298, 298, 351, 351, 352, 352, 352, 363, 363, 363, 375, 427, 427, 427, 468, 468, 468, 486, 507, 541, 541, 543, 543, 543, 550, 550, 550, 603, 603, 603, 619, 619, 619, 672, 672, 672, 751, 751, 751], "frequencies_at_zone_boundary_cm-1": {"L": [69, 80, 80, 90, 90, 113, 113, 141, 145, 145, 151, 151, 170, 178, 180, 180, 216, 216, 222, 241, 250, 250, 288, 298, 298, 301, 304, 304, 309, 315, 346, 346, 352, 371, 371, 377, 428, 428, 435, 435, 451, 457, 466, 466, 472, 472, 488, 528, 550, 550, 554, 562, 562, 579, 579, 580, 621, 646, 646, 662, 662, 671, 697, 763, 763, 774], "X": [70, 70, 88, 88, 95, 95, 98, 98, 137, 137, 148, 148, 204, 204, 206, 206, 219, 219, 248, 248, 251, 251, 258, 258, 259, 259, 295, 295, 352, 352, 357, 357, 367, 367, 394, 394, 421, 421, 428, 428, 431, 431, 466, 466, 474, 474, 506, 506, 544, 544, 562, 562, 567, 567, 585, 585, 641, 641, 643, 643, 669, 669, 736, 736, 777, 777]}, "dispersion_cm-1": {"(ζ, 0, 0)": {"ζ = 0": [0, 0, 0, 68, 68, 68, 108, 108, 133, 133, 160, 160, 160, 162, 230, 230, 230, 252, 252, 252, 273, 273, 279, 279, 285, 286, 298, 298, 298, 351, 351, 352, 352, 352, 363, 363, 363, 375, 427, 427, 427, 468, 468, 486, 507, 520, 541, 541, 543, 543, 550, 550, 550, 561, 603, 603, 619, 619, 619, 672, 672, 672, 687, 751, 751, 751], "ζ = 1/2*": [57, 57, 76, 76, 79, 104, 115, 122, 133, 133, 160, 160, 178, 178, 179, 184, 229, 234, 234, 254, 261, 264, 265, 283, 283, 283, 298, 313, 332, 332, 343, 355, 355, 364, 375, 375, 389, 408, 425, 425, 450, 456, 456, 476, 478, 495, 518, 543, 543, 544, 553, 553, 560, 580, 586, 586, 626, 633, 633, 662, 671, 671, 704, 752, 764, 764], "ζ = 1": [70, 70, 88, 88, 95, 95, 98, 98, 137, 137, 148, 148, 204, 204, 206, 206, 219, 219, 248, 248, 251, 251, 258, 258, 259, 259, 295, 295, 352, 352, 357, 357, 367, 367, 394, 394, 421, 421, 428, 428, 431, 431, 466, 466, 474, 474, 506, 506, 544, 544, 562, 562, 567, 567, 585, 585, 641, 641, 643, 643, 669, 669, 736, 736, 777, 777]}, "(ζ, ζ, 0)": {"ζ = 0": [0, 0, 0, 68, 68, 68, 108, 108, 133, 133, 160, 160, 160, 162, 230, 230, 230, 252, 252, 252, 273, 273, 279, 279, 285, 286, 298, 298, 298, 351, 351, 352, 352, 352, 363, 363, 363, 375, 427, 427, 427, 468, 468, 486, 507, 520, 541, 541, 543, 543, 550, 550, 550, 561, 603, 603, 619, 619, 619, 672, 672, 672, 687, 751, 751, 751], "ζ = 1/2*": [73, 75, 80, 81, 93, 102, 116, 134, 138, 147, 153, 165, 166, 168, 180, 199, 200, 223, 241, 248, 248, 252, 273, 279, 284, 296, 306, 309, 329, 338, 341, 348, 354, 367, 379, 380, 413, 420, 430, 438, 444, 455, 467, 468, 472, 475, 498, 526, 546, 547, 550, 565, 572, 573, 578, 585, 624, 640, 648, 659, 667, 668, 704, 754, 764, 778], "ζ = 1": [70, 70, 88, 88, 95, 95, 98, 98, 137, 137, 148, 148, 204, 204, 206, 206, 219, 219, 248, 248, 251, 251, 258, 258, 259, 259, 295, 295, 352, 352, 357, 357, 367, 367, 394, 394, 421, 421, 428, 428, 431, 431, 466, 466, 474, 474, 506, 506, 544, 544, 562, 562, 567, 567, 585, 585, 641, 641, 643, 643, 669, 669, 736, 736, 777, 777]}, "(ζ, ζ, ζ)": {"ζ = 0": [0, 0, 0, 68, 68, 68, 108, 108, 133, 133, 160, 160, 160, 162, 230, 230, 230, 252, 252, 252, 273, 273, 279, 279, 285, 286, 298, 298, 298, 351, 351, 352, 352, 352, 363, 363, 363, 375, 427, 427, 427, 468, 468, 486, 507, 520, 541, 541, 543, 543, 550, 550, 550, 561, 603, 603, 619, 619, 619, 672, 672, 672, 687, 751, 751, 751], "ζ = 1/4*": [57, 57, 68, 78, 78, 100, 111, 111, 140, 140, 157, 157, 165, 189, 192, 193, 193, 238, 238, 261, 261, 267, 285, 287, 287, 288, 295, 317, 317, 337, 337, 348, 356, 356, 358, 368, 400, 400, 429, 429, 440, 466, 466, 476, 485, 507, 507, 538, 544, 544, 548, 565, 565, 569, 588, 588, 620, 634, 634, 668, 668, 671, 693, 758, 758, 763], "ζ = 1/2": [69, 80, 80, 90, 90, 113, 113, 141, 145, 145, 151, 151, 170, 178, 180, 180, 216, 216, 222, 241, 250, 250, 288, 298, 298, 301, 304, 304, 309, 315, 346, 346, 352, 371, 371, 377, 428, 428, 435, 435, 451, 457, 466, 466, 472, 472, 488, 528, 550, 550, 554, 562, 562, 579, 579, 580, 621, 646, 646, 662, 662, 671, 697, 763, 763, 774]}}, "density_of_states": {"bin_width_cm-1": 40, "percent_of_modes": [0, 4, 8, 7, 5, 6, 8, 6, 6, 6, 6, 8, 3, 6, 7, 3, 7, 1, 2, 3]}, "mean_frequency_cm-1": 378, "mean_frequency_by_element_cm-1": {"Mn": 344, "In": 145, "O": 455}, "debye_temperature_of_the_mean_frequency_K": 726, "widest_gap_cm-1": 16, "branch_groups": [{"branches": 56, "range_cm-1": [0, 603], "kinetic_energy_percent": {"O": 58, "In": 21, "Mn": 21}}, {"branches": 6, "range_cm-1": [619, 672], "kinetic_energy_percent": {"O": 97}}, {"branches": 4, "range_cm-1": [687, 783], "kinetic_energy_percent": {"O": 93}}], "zero_point_energy_meV_per_atom": 70.4, "vibrational_free_energy_meV_per_atom": {"50 K": 70, "100 K": 69, "200 K": 61, "298 K": 46, "600 K": -36, "1000 K": -199}, "vibrational_entropy_J_per_K_mol_atoms": {"50 K": 1.1, "100 K": 4.3, "200 K": 11.5, "298 K": 18.1, "600 K": 32.9, "1000 K": 44.9}, "isochoric_heat_capacity_J_per_K_mol_atoms": {"50 K": 2.6, "100 K": 7.0, "200 K": 14.3, "298 K": 18.6, "600 K": 23.0, "1000 K": 24.2}, "isochoric_specific_heat_at_298_K_J_per_g_K": 0.452, "mean_on_site_force_constant_N_per_m": {"Mn": 451, "In": 204, "O": 224}, "rms_displacement_along_one_axis_at_298_K_Å": {"Mn": 0.053, "In": 0.076, "O": 0.075}, "rms_displacement_along_one_axis_at_0_K_Å": {"Mn": 0.034, "In": 0.036, "O": 0.054}}, "ground_state": {"method": "r²SCAN+U", "program": "dft", "energy_above_hull_meV_per_atom": 0, "magnetic_order": "ferromagnetic"}, "notes_on_the_results": {"notes": ["The optical frequencies at Γ are without the shift of the longitudinal modes, which takes none above the highest.", "The zone's boundary is listed only where a wave doubles the cell. The softest mode there has 100% of its kinetic energy on In, and moves the atoms mostly across the wavevector. In moves furthest.", "The forces are those of its calculated ferromagnetic order at 0 K.", "The remaining notes are on the crystal's structure and ground state.", "The gap depends on the magnetic order: on the k-points of the final runs in r²SCAN+U, an order with opposed spins at +12.9 meV per Mn has a gap about 0.4 eV wider than the given order's."]}, "run_times": {"this_property": ["r²SCAN+U single point (22 atoms, 128 k-points, spin-polarised): 24 s on 4 vCPUs (AMD EPYC).", "r²SCAN+U single point, 19 runs (spin-polarised): from 36 s (22 atoms, 128 k-points) to 2.1 min (44 atoms, 64 k-points) on 16 vCPUs (AMD EPYC), summing to 23 min.", "PBEsol+U single point, 2 runs (22 atoms, spin-polarised): 12 s (6×6×6 k-mesh) and 18 s (4×4×4 k-mesh) on 4 vCPUs (AMD EPYC).", "PBEsol+U relaxation (22 atoms, 4×4×4 k-mesh, spin-polarised, 5 steps): 20 s on 4 vCPUs (Intel Xeon 6975P-C).", "PBEsol+U single point with band energies, 6 runs (22 atoms, 6×6×6 k-mesh, spin-polarised): from 13 s (bands at 6 k-points) to 54 s (bands at 20 k-points) on 4 vCPUs, summing to 2.7 min.", "PBEsol+U DFPT permittivity and Born charges with their ground state (22 atoms, 4×4×4 k-mesh, 6×6×6 k-mesh for the field's response in a reduced basis, spin-polarised): 2.3 min on 16 vCPUs (AMD EPYC).", "phonopy, phonon spectrum and thermal properties from given force constants (22 atoms): 5 s on 4 vCPUs (Intel Xeon).", "phonopy, phonon density of states from given force constants (22 atoms): 4 s on 4 vCPUs (Intel Xeon).", "phonopy, phonon dispersion from given force constants (22 atoms): 2 s on 4 vCPUs (Intel Xeon).", "Together these used 7.0 vCPU-hours."]}}